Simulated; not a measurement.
{"formula": "Y2Sn3", "space_group": "P-1", "property": "Mössbauer parameters", "of": {"nucleus": "119Sn"}, "method": {"name": "r²SCAN", "program": "dft", "known_error": "In our tests its isomer shifts missed 27 measured ones by 0.12 mm/s on average, and its splittings were typically a quarter off, and too large for tin(II)."}, "notes": ["The parameters are for atoms at rest. Velocities are for the γ ray of 23.87 keV. The splitting has the sign of eQVzz, for the excited level's tabulated quadrupole moment Q of −132 mb (Stone, IAEA, INDC(NDS)-0833, 2021). A site's number counts its element's sites in the structure's order.", "The isomer shift is against CaSnO₃ or SnO₂, from the density at the nucleus by a straight line that is fitted to the measured shifts of 27 sites. How well it ranks similar crystals hasn't been tested.", "Spin–orbit coupling is left out, which can move the gradients at and beside Sn. In our tests it moved some heavy elements' by next to nothing, and Bi's in Bi₂Se₃ by over half.", "Where the asymmetry is near 1, the signs and Vzz's axis say little."], "structure": {"cell": {"a": 6.281, "b": 8.38, "c": 10.979, "alpha": 107.74, "beta": 96.97, "gamma": 100.6}, "sites": [["Y", "2i", 0.0382, 0.2474, 0.4365], ["Y", "2i", 0.1283, 0.2497, 0.8851], ["Y", "2i", 0.3317, 0.5329, 0.2474], ["Y", "2i", 0.4451, 0.0732, 0.1628], ["Sn", "2i", 0.0434, 0.852, 0.8816], ["Sn", "2i", 0.1736, 0.5284, 0.7222], ["Sn", "2i", 0.2198, 0.9066, 0.3618], ["Sn", "2i", 0.3217, 0.1034, 0.6405], ["Sn", "2i", 0.3554, 0.6647, 0.0037], ["Sn", "2i", 0.4392, 0.6688, 0.5551]], "relaxed_in": "r²SCAN", "starting_structure": "a guess, made by putting other elements into another crystal's structure, and relaxing or resizing it with learned potentials"}, "values": {"sites": {"Sn1": {"isomer_shift_mm_per_s": 1.99, "quadrupole_splitting_mm_per_s": 1.71, "Vzz_1e21_V_per_m2": -18.7, "asymmetry": 0.81, "Vzz_axis": "at 87° to its shortest bond (to Sn)"}, "Sn2": {"isomer_shift_mm_per_s": 2.05, "quadrupole_splitting_mm_per_s": 0.9, "Vzz_1e21_V_per_m2": -10.6, "asymmetry": 0.4, "Vzz_axis": "at 65° to its shortest bond (to Sn)"}, "Sn3": {"isomer_shift_mm_per_s": 2.03, "quadrupole_splitting_mm_per_s": 0.78, "Vzz_1e21_V_per_m2": -8.63, "asymmetry": 0.75, "Vzz_axis": "at 80° to its shortest bond (to Sn)"}, "Sn4": {"isomer_shift_mm_per_s": 2.04, "quadrupole_splitting_mm_per_s": 0.88, "Vzz_1e21_V_per_m2": -10.2, "asymmetry": 0.54, "Vzz_axis": "at 75° to its shortest bond (to Sn)"}, "Sn5": {"isomer_shift_mm_per_s": 2.04, "quadrupole_splitting_mm_per_s": 1.77, "Vzz_1e21_V_per_m2": -20.9, "asymmetry": 0.37, "Vzz_axis": "at 87° to its shortest bond (to Sn)"}, "Sn6": {"isomer_shift_mm_per_s": 2.26, "quadrupole_splitting_mm_per_s": -1.98, "Vzz_1e21_V_per_m2": 22.6, "asymmetry": 0.61, "Vzz_axis": "at 36° to its shortest bond (to Sn)"}}, "mean_isomer_shift_mm_per_s": 2.07}, "ground_state": {"method": "r²SCAN", "program": "dft", "energy_above_hull_meV_per_atom": 34, "magnetic_order": "none"}, "notes_on_the_results": {"notes": ["By Löwdin's projections, Sn1's valence shell holds 1.40 s and 2.96 p electrons, of which the p orbital along the axis of Vzz holds 1.17 electrons, and the two across it 0.90 each on average; Sn5's valence shell holds 1.42 s and 2.91 p electrons, of which the p orbital along the axis of Vzz holds 1.18 electrons, and the two across it 0.86 each on average; Sn6's valence shell holds 1.45 s and 2.76 p electrons, of which the p orbital along the axis of Vzz holds 0.73 electrons, and the two across it 1.01 each on average. These counts move charge from anions to cations, so they compare only between sites with like neighbours, and to about 0.03 electron. In our tests such counts followed large changes of a gradient, but not always those of about 10%. In a few test crystals an s electron was worth about +3.6 mm/s of shift, and a p electron −0.4."]}, "run_times": {"this_property": ["r²SCAN single point with electric field gradients, 2 runs (20 atoms): 65 s (192 k-points) and 1.7 min (420 k-points) on 16 vCPUs (Intel Xeon).", "r²SCAN single point (20 atoms, 192 k-points): 78 s on 16 vCPUs (Intel Xeon).", "Together these used 66 vCPU-minutes."]}}